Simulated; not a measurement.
{"formula": "BaAgB3S6", "space_group": "Cc", "property": "dielectric response", "method": {"name": "r²SCAN perturbation theory, at 0 K", "program": "dft", "known_error": "In our tests against measurements, in r²SCAN, electronic permittivities under 5, in transition metals' compounds, were typically 10% off (4 crystals), and static ones under 20 were 4% off (85, mostly measured at room temperature)."}, "notes": ["The indices and the reflectance, at normal incidence, hold well below the gap and above the vibrations, and the polarisability is by Clausius and Mossotti's relation. A single permittivity is a mean over directions, and the single index and the reflectance follow from the mean electronic permittivity. The principal indices are listed lowest first, and the birefringence is their spread.", "Tensors have x along a and y in the plane of a and b, and a Born tensor is that of the atom at its site's listed position, with a row for each direction of the field. An element's sites are numbered in the structure's order.", "The listed frequencies are harmonic, at Γ and transverse, with each degenerate set given once. Stability away from Γ wasn't calculated.", "The static permittivity is for a cell that keeps its shape, so it leaves out any part from a piezoelectric strain.", "The remaining notes are on the crystal's structure and ground state.", "r²SCAN puts Cu's and Ag's filled d levels too high, so such a compound's gap is typically 0.6 to 1.1 eV too narrow, and can close."], "caution": "Some of these results are doubtful; see the notes after them.", "values": {"static_permittivity": 7.25, "electronic_permittivity": 4.55, "ionic_permittivity": 2.7, "refractive_index": 2.13, "principal_refractive_indices": [1.843, 2.255, 2.274], "birefringence": 0.431, "reflectance_below_the_gap": 0.131, "electronic_polarisability_Å3_per_formula_unit": 32.5, "static_permittivity_tensor": [[7.99, 0, 0.71], [0, 7.88, 0], [0.71, 0, 5.87]], "electronic_permittivity_tensor": [[5.06, 0, 0.44], [0, 5.08, 0], [0.44, 0, 3.51]], "born_charges_e": [{"site": "Ag", "mean": 1.03, "tensor": [[1.06, -0.18, 0.05], [0.07, 1.08, -0.05], [-0.02, -0.08, 0.94]]}, {"site": "Ba", "mean": 2.7, "tensor": [[2.68, -0.16, 0.17], [0.13, 2.7, -0.2], [0.06, 0.14, 2.72]]}, {"site": "B1", "mean": 1.55, "tensor": [[2.5, 0.61, 0.39], [0.5, 2.03, -0.15], [0.61, -0.2, 0.11]]}, {"site": "B2", "mean": 1.47, "tensor": [[1.68, 0.18, 0.35], [-0.21, 2.47, -0.77], [0.47, -0.42, 0.25]]}, {"site": "B3", "mean": 1.6, "tensor": [[2.55, -0.13, 0.55], [-0.58, 1.98, -0.14], [0.71, -0.18, 0.27]]}, {"site": "S1", "mean": -1.71, "tensor": [[-2.28, 0.44, -0.48], [0.64, -1.62, 0.36], [-0.44, 0.38, -1.22]]}, {"site": "S2", "mean": -1.6, "tensor": [[-2.23, 0.66, -0.18], [0.51, -1.62, 0.08], [-0.34, 0.09, -0.96]]}, {"site": "S3", "mean": -1.15, "tensor": [[-1.19, -0.62, -0.04], [-0.51, -1.81, 0.23], [-0.16, 0.07, -0.44]]}, {"site": "S4", "mean": -1.15, "tensor": [[-2.22, 0.16, -0.39], [0.07, -0.92, -0.05], [-0.47, -0.1, -0.29]]}, {"site": "S5", "mean": -1.63, "tensor": [[-1.38, 0.18, -0.16], [-0.15, -2.42, -0.29], [-0.14, -0.05, -1.08]]}, {"site": "S6", "mean": -1.11, "tensor": [[-1.18, 0.44, -0.26], [0.65, -1.87, 0.36], [-0.29, 0.3, -0.29]]}], "infrared_active_frequencies_cm-1": [32, 33, 43, 43, 52, 55, 57, 69, 71, 75, 77, 79, 85, 95, 97, 101, 103, 104, 114, 119, 135, 142, 145, 146, 146, 159, 181, 234, 234, 239, 239, 259, 261, 270, 271, 301, 302, 326, 328, 394, 401, 416, 418, 424, 427, 444, 445, 479, 479, 480, 481, 811, 812, 859, 860, 871, 873, 910, 912, 923, 932, 937, 940], "permittivity_that_each_adds": [0.01, 0.05, 0.01, 0.0, 0.07, 0.05, 0.0, 0.08, 0.04, 0.0, 0.02, 0.01, 0.19, 0.04, 0.62, 0.19, 0.03, 0.21, 0.06, 0.03, 0.1, 0.01, 0.25, 0.04, 0.03, 0.0, 0.0, 0.05, 0.07, 0.01, 0.01, 0.0, 0.01, 0.02, 0.0, 0.0, 0.0, 0.0, 0.0, 0.01, 0.0, 0.0, 0.0, 0.0, 0.0, 0.0, 0.0, 0.0, 0.0, 0.0, 0.0, 0.0, 0.0, 0.07, 0.08, 0.04, 0.1, 0.0, 0.03, 0.01, 0.01, 0.0, 0.02], "other_optical_frequencies_cm-1": [], "highest_polar_longitudinal_frequency_cm-1": 952}, "structure": {"cell": {"a": 15.335, "b": 8.971, "c": 8.278, "beta": 118.25}, "sites": [["Ag", "4a", 0, 0.1153, 0], ["Ba", "4a", 0.1608, 0.372, 0.4633], ["B", "4a", 0.2026, 0.0449, 0.8953], ["B", "4a", 0.3294, 0.3174, 0.9184], ["B", "4a", 0.4194, 0.0085, 0.9891], ["S", "4a", 0.0244, 0.3953, 0.0317], ["S", "4a", 0.089, 0.0365, 0.3587], ["S", "4a", 0.2093, 0.2479, 0.8814], ["S", "4a", 0.3029, 0.0832, 0.4341], ["S", "4a", 0.3263, 0.4912, 0.3588], ["S", "4a", 0.4422, 0.2083, 0.9982]], "relaxed_in": "r²SCAN", "starting_structure": "a guess, made by putting other elements into another crystal's structure, and relaxing or resizing it with learned potentials"}, "ground_state": {"method": "r²SCAN", "program": "dft", "energy_above_hull_meV_per_atom": 0, "magnetic_order": "none"}, "notes_on_the_results": {"notes": ["The k-mesh may be coarse for the vibrations. It wasn't refined further, since a small error in their forces would change the static permittivity by under 4%.", "Of the 2.70 that the ions add to the mean permittivity, 0.62 comes from the vibration at 97 cm⁻¹ (kinetic energy 42% S, 34% Ba and 17% Ag) and 0.25 from that at 145 cm⁻¹ (80% S and 17% Ba). The lowest vibration that adds 0.1 or more is at 85 cm⁻¹ (48% Ba, 27% S and 20% Ag), and adds 0.19. The polar vibrations' mean frequency, weighted by what each adds and taken over inverse squares, is 104 cm⁻¹. That leaves out those under 52 cm⁻¹, which together add only 0.08.", "The lowest optical vibration's kinetic energy is 39% Ba, 34% S and 21% Ag, and the highest one's 87% B and 13% S."]}, "run_times": {"this_property": ["r²SCAN DFPT Γ-point phonons, permittivity and Born charges with their ground state (22 atoms, 30 k-points, further k-points of its own for the field's response): 63 s on 16 vCPUs (AMD EPYC)."]}}